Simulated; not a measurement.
{"formula": "Y2Ti3Si4", "space_group": "P2_1/c", "property": "surface energy and work function", "of": {"face": "(1 0 0)", "termination": "Si, with Y at 0.71 Å beneath it as cut"}, "method": {"name": "r²SCAN on a slab", "program": "dft", "known_error": "In our r²SCAN tests on four faces of Fe and Ni, work functions were 0.25 to 1.0 eV too low, and Fe's mean surface energy matched measurement; other magnets' are untested."}, "notes": ["The slab was started in the crystal's magnetic order, and no other was tried at the face.", "The surface stress is rough: in our test on one face of a metal, it went from 0.8 to 1.9 N/m with the mesh and the thickness.", "The moments are sizes, for each element's outermost atoms, however deep those lie. Each is within a sphere whose radius is about 0.4 of its atom's shortest bond, so a change in that bond at the face changes the value by that alone.", "The slab is bare and stoichiometric. A learned potential (PET-OMat) chose its cut and starting positions, from which r²SCAN relaxed it. A reconstruction may have been missed, and no other thickness was tried."], "caution": "The crystal's structure or ground state is in some doubt; see the notes after the results.", "structure": {"cell": {"a": 7.051, "b": 7.051, "c": 6.852, "beta": 108.88}, "sites": [["Y", "4e", 0.3096, 0.1694, 0.4327], ["Ti", "2a", 0, 0, 0], ["Ti", "4e", 0.2429, 0.6763, 0.2506], ["Si", "4e", 0.0022, 0.1238, 0.63], ["Si", "4e", 0.4164, 0.5403, 0.6298]], "relaxed_in": "r²SCAN", "starting_structure": "a calculated one from the Alexandria database", "slab": {"atoms": 36, "thickness_A": 13.3, "surface_cell": {"a": 6.85, "b": 7.05, "gamma": 90.0}}}, "values": {"surface_energy_J_per_m2": 1.5, "work_function_eV": 4.32, "tensile_surface_stress_averaged_over_directions_N_per_m": 1.4, "outer_atoms_move_out_from_slab_middle_A": {"Si": -0.13}, "moment_within_spheres_of_topmost_atoms_μB": {"Ti": 0.28}, "their_moment_within_spheres_in_the_crystal_μB": {"Ti": 0.17}}, "ground_state": {"method": "r²SCAN", "program": "dft", "energy_above_hull_meV_per_atom": 0, "magnetic_order": "ferromagnetic"}, "notes_on_the_results": {"notes": ["The cut breaks 16.6 Y–Si (2.94 to 3.13 Å), 8.3 Ti–Si (2.74 Å), 8.3 Y–Ti (3.38 Å), 4.1 Si–Si (2.50 Å) and 4.1 Y–Y (3.49 Å) bonds per nm², for the two new faces together.", "The remaining notes are on the crystal's structure and ground state.", "DFT often gives a metal weak moments that the real one lacks, so this one's may not be real."]}, "run_times": {"this_property": ["The learned potential PET-OMat, first guess at the structure, which DFT may not use (18 atoms): 5 s on 4 vCPUs (AMD EPYC).", "The learned potential PET-OMat, screening and relaxations of candidate slabs, 3 runs (at most 96 atoms): from 43 s (1 face) to 2.1 min (15 faces) on 16 vCPUs (Intel Xeon), summing to 3.9 min.", "r²SCAN relaxation in a fixed cell, 6 runs (spin-polarised, cell with vacuum): from 2.4 min (36 atoms, 36 k-points, 5 steps) to 10 min (72 atoms, 18 k-points, 6 steps) on 16 vCPUs (Intel Xeon), summing to 33 min.", "r²SCAN single point, 10 runs (spin-polarised): from 46 s (36 atoms, 64 k-points, cell with vacuum) to 11 min (72 atoms, 40 k-points, cell with vacuum) on 16 vCPUs, summing to 43 min.", "Together these used 21 vCPU-hours.", "These runs were for 5 cuts of its faces together."]}}